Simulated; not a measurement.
{"formula": "C19H21NO3", "space_group": "P1", "property": "electric field gradients and quadrupole couplings", "method": {"name": "r²SCAN+rVV10", "program": "dft", "known_error": "In our tests on 74 crystals, 83 quadrupole couplings of various elements lay typically 10% from the measured ones, and within 25% four times in five, though small ones can be far off."}, "notes": ["The gradients are for atoms at rest. Vzz is the tensor's principal value of largest size. A coupling is the size of eQVzz/h, for the isotope's tabulated quadrupole moment Q (Stone, IAEA, INDC(NDS)-0833, 2021). A site's number counts its element's sites in the structure's order.", "Our tests had no ²H, and no ¹⁴N in a molecule. Where water or a CH₃, NH₃ or NH₄ group turns, a measured coupling is an average, and can be far smaller.", "The remaining notes are on the crystal's structure and ground state.", "In a crystal of molecules, the gap in r²SCAN+rVV10 was typically 35 to 45% narrower than by G₀W₀ in our tests."], "caution": "Some of these results are doubtful; see the notes after them.", "values": {"sites": {"C1": {"Vzz_1e21_V_per_m2": 3.19, "asymmetry": 0.27}, "C2": {"Vzz_1e21_V_per_m2": 2.71, "asymmetry": 0.35}, "C3": {"Vzz_1e21_V_per_m2": 3.12, "asymmetry": 0.22}, "C4": {"Vzz_1e21_V_per_m2": 2.92, "asymmetry": 0.19}, "C5": {"Vzz_1e21_V_per_m2": -0.44, "asymmetry": 0.84}, "C6": {"Vzz_1e21_V_per_m2": 0.92, "asymmetry": 0.28}, "C7": {"Vzz_1e21_V_per_m2": 3.04, "asymmetry": 0.09}, "C8": {"Vzz_1e21_V_per_m2": 3.06, "asymmetry": 0.12}, "C9": {"Vzz_1e21_V_per_m2": 3.47, "asymmetry": 0.59}, "C10": {"Vzz_1e21_V_per_m2": -2.22, "asymmetry": 0.72}, "C11": {"Vzz_1e21_V_per_m2": 2.87, "asymmetry": 0.2}, "C12": {"Vzz_1e21_V_per_m2": -3.34, "asymmetry": 0.14}, "C13": {"Vzz_1e21_V_per_m2": 4.74, "asymmetry": 0.07}, "C14": {"Vzz_1e21_V_per_m2": 2.4, "asymmetry": 0.12}, "C15": {"Vzz_1e21_V_per_m2": 2.14, "asymmetry": 0.37}, "C16": {"Vzz_1e21_V_per_m2": 3.03, "asymmetry": 0.12}, "C17": {"Vzz_1e21_V_per_m2": 2.89, "asymmetry": 0.07}, "C18": {"Vzz_1e21_V_per_m2": 3.09, "asymmetry": 0.07}, "C19": {"Vzz_1e21_V_per_m2": -0.89, "asymmetry": 0.96}, "H1": {"Vzz_1e21_V_per_m2": 2.68, "asymmetry": 0.05, "isotope": "2H", "quadrupole_coupling_size_MHz": 0.185, "highest_NQR_line_MHz": 0.142}, "H2": {"Vzz_1e21_V_per_m2": 2.9, "asymmetry": 0.04, "isotope": "2H", "quadrupole_coupling_size_MHz": 0.2, "highest_NQR_line_MHz": 0.152}, "H3": {"Vzz_1e21_V_per_m2": 2.6, "asymmetry": 0.05, "isotope": "2H", "quadrupole_coupling_size_MHz": 0.18, "highest_NQR_line_MHz": 0.137}, "H4": {"Vzz_1e21_V_per_m2": 2.78, "asymmetry": 0.03, "isotope": "2H", "quadrupole_coupling_size_MHz": 0.192, "highest_NQR_line_MHz": 0.146}, "H5": {"Vzz_1e21_V_per_m2": 2.83, "asymmetry": 0.05, "isotope": "2H", "quadrupole_coupling_size_MHz": 0.195, "highest_NQR_line_MHz": 0.149}, "H6": {"Vzz_1e21_V_per_m2": 2.84, "asymmetry": 0.07, "isotope": "2H", "quadrupole_coupling_size_MHz": 0.196, "highest_NQR_line_MHz": 0.151}, "H7": {"Vzz_1e21_V_per_m2": 2.87, "asymmetry": 0.03, "isotope": "2H", "quadrupole_coupling_size_MHz": 0.198, "highest_NQR_line_MHz": 0.15}, "H8": {"Vzz_1e21_V_per_m2": 2.85, "asymmetry": 0.06, "isotope": "2H", "quadrupole_coupling_size_MHz": 0.197, "highest_NQR_line_MHz": 0.151}, "H9": {"Vzz_1e21_V_per_m2": 2.78, "asymmetry": 0.1, "isotope": "2H", "quadrupole_coupling_size_MHz": 0.192, "highest_NQR_line_MHz": 0.149}, "H10": {"Vzz_1e21_V_per_m2": 2.59, "asymmetry": 0.08, "isotope": "2H", "quadrupole_coupling_size_MHz": 0.179, "highest_NQR_line_MHz": 0.138}, "H11": {"Vzz_1e21_V_per_m2": 2.84, "asymmetry": 0.07, "isotope": "2H", "quadrupole_coupling_size_MHz": 0.196, "highest_NQR_line_MHz": 0.151}, "H12": {"Vzz_1e21_V_per_m2": 2.75, "asymmetry": 0.09, "isotope": "2H", "quadrupole_coupling_size_MHz": 0.19, "highest_NQR_line_MHz": 0.147}, "H13": {"Vzz_1e21_V_per_m2": 2.77, "asymmetry": 0.08, "isotope": "2H", "quadrupole_coupling_size_MHz": 0.192, "highest_NQR_line_MHz": 0.148}, "H14": {"Vzz_1e21_V_per_m2": 3.81, "asymmetry": 0.14, "isotope": "2H", "quadrupole_coupling_size_MHz": 0.263, "highest_NQR_line_MHz": 0.207}, "H15": {"Vzz_1e21_V_per_m2": 2.86, "asymmetry": 0.06, "isotope": "2H", "quadrupole_coupling_size_MHz": 0.198, "highest_NQR_line_MHz": 0.151}, "H16": {"Vzz_1e21_V_per_m2": 2.78, "asymmetry": 0.08, "isotope": "2H", "quadrupole_coupling_size_MHz": 0.192, "highest_NQR_line_MHz": 0.148}, "H17": {"Vzz_1e21_V_per_m2": 2.9, "asymmetry": 0.05, "isotope": "2H", "quadrupole_coupling_size_MHz": 0.201, "highest_NQR_line_MHz": 0.153}, "H18": {"Vzz_1e21_V_per_m2": 2.74, "asymmetry": 0.02, "isotope": "2H", "quadrupole_coupling_size_MHz": 0.19, "highest_NQR_line_MHz": 0.143}, "H19": {"Vzz_1e21_V_per_m2": 2.73, "asymmetry": 0.03, "isotope": "2H", "quadrupole_coupling_size_MHz": 0.188, "highest_NQR_line_MHz": 0.143}, "H20": {"Vzz_1e21_V_per_m2": 2.67, "asymmetry": 0.05, "isotope": "2H", "quadrupole_coupling_size_MHz": 0.184, "highest_NQR_line_MHz": 0.141}, "H21": {"Vzz_1e21_V_per_m2": 2.81, "asymmetry": 0.02, "isotope": "2H", "quadrupole_coupling_size_MHz": 0.194, "highest_NQR_line_MHz": 0.147}, "O1": {"Vzz_1e21_V_per_m2": 17.2, "asymmetry": 0.69, "isotope": "17O", "quadrupole_coupling_size_MHz": 10.6, "highest_NQR_line_MHz": 2.96}, "O2": {"Vzz_1e21_V_per_m2": -13.7, "asymmetry": 0.44, "isotope": "17O", "quadrupole_coupling_size_MHz": 8.48, "highest_NQR_line_MHz": 2.46}, "O3": {"Vzz_1e21_V_per_m2": -16.7, "asymmetry": 0.96, "isotope": "17O", "quadrupole_coupling_size_MHz": 10.3, "highest_NQR_line_MHz": 2.75}, "N": {"Vzz_1e21_V_per_m2": -8.81, "asymmetry": 0.12, "Vzz_axis": "at 89° to its shortest bond (to C)", "isotope": "14N", "quadrupole_coupling_size_MHz": 4.35, "highest_NQR_line_MHz": 3.39}}}, "structure": {"cell": {"a": 6.753, "b": 7.622, "c": 8.042, "alpha": 112.77, "beta": 92.1, "gamma": 97.28}, "sites": [["C", "1a", 0, 0, 0], ["C", "1a", 0.0043, 0.0628, 0.203], ["C", "1a", 0.0113, 0.5831, 0.0585], ["C", "1a", 0.0309, 0.1809, 0.58], ["C", "1a", 0.0593, 0.7969, 0.8962], ["C", "1a", 0.0816, 0.7714, 0.7008], ["C", "1a", 0.1674, 0.1932, 0.3119], ["C", "1a", 0.1802, 0.2536, 0.4991], ["C", "1a", 0.2583, 0.7826, 0.9838], ["C", "1a", 0.3678, 0.6179, 0.1723], ["C", "1a", 0.3975, 0.7097, 0.3593], ["C", "1a", 0.4699, 0.4641, 0.0795], ["C", "1a", 0.524, 0.219, 0.8032], ["C", "1a", 0.5292, 0.6511, 0.4577], ["C", "1a", 0.6029, 0.4058, 0.1776], ["C", "1a", 0.6313, 0.4998, 0.3656], ["C", "1a", 0.8507, -0.0034, 0.2859], ["C", "1a", 0.8659, 0.0536, 0.4729], ["C", "1a", 0.9122, 0.6335, 0.9117], ["H", "1a", 0.0001, 0.4277, 0.0212], ["H", "1a", 0.0431, 0.223, 0.7256], ["H", "1a", 0.1114, 0.1018, 0.9739], ["H", "1a", 0.1242, 0.6315, 0.6219], ["H", "1a", 0.1969, 0.8834, 0.6967], ["H", "1a", 0.2858, 0.248, 0.2493], ["H", "1a", 0.3061, 0.3581, 0.5815], ["H", "1a", 0.3138, 0.8263, 0.4258], ["H", "1a", 0.4735, 0.1728, 0.6608], ["H", "1a", 0.4825, 0.1029, 0.8489], ["H", "1a", 0.5504, 0.7224, 0.6044], ["H", "1a", 0.6864, 0.2598, 0.8237], ["H", "1a", 0.6814, 0.2859, 0.1093], ["H", "1a", 0.7028, 0.9466, 0.9572], ["H", "1a", 0.734, 0.4509, 0.4394], ["H", "1a", 0.7176, 0.9008, 0.2063], ["H", "1a", 0.749, -0.0033, 0.5352], ["H", "1a", 0.763, 0.671, 0.9415], ["H", "1a", 0.8942, 0.5096, 0.7822], ["H", "1a", 0.9505, 0.6448, 0.1893], ["H", "1a", 0.9409, 0.7833, 0.638], ["O", "1a", 0.4264, 0.3802, 0.8977], ["O", "1a", 0.4246, 0.8646, 0.975], ["O", "1a", 0.8144, 0.0128, 0.9205], ["N", "1a", 0.2215, 0.6664, 0.0734]], "relaxed_in": "r²SCAN+rVV10", "starting_structure": "a measured one from the Crystallography Open Database"}, "ground_state": {"method": "r²SCAN+rVV10", "program": "dft", "energy_above_hull_meV_per_atom": 167, "magnetic_order": "none"}, "notes_on_the_results": {"notes": ["By Löwdin's projections, N's p orbital along the axis of Vzz holds 1.58 electrons, and the two across it 1.18 each on average. These counts move charge from anions to cations, so they compare only between sites with like neighbours, and to about 0.03 electron. In our tests such counts followed large changes of a gradient, but not always those of about 10%.", "Where the asymmetry is near 1, Vzz's sign and axis say little."]}, "run_times": {"this_property": ["r²SCAN+rVV10 single point with electric field gradients (44 atoms, 120 k-points): 26 s on 16 vCPUs (AMD EPYC).", "r²SCAN+rVV10 single point (44 atoms, 120 k-points): 38 s on 16 vCPUs (AMD EPYC).", "Together these used 17 vCPU-minutes."]}}